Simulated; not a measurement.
{"formula": "TiAu2", "space_group": "I4/mmm", "property": "relaxed structure and formation energy", "method": {"name": "r²SCAN", "program": "our DFT code", "known_error": "On alloys and other crystals with few anions or none in our tests, it missed measured formation enthalpies by 0.05 eV per atom and volumes by 1.5% on average."}, "notes": ["A learned potential took the relaxation's first steps, and DFT finished it. No distortion of lower symmetry was looked for, except any that an order of spins or orbitals brings, so the crystal may be unstable against one.", "The values with spin–orbit coupling rest on a further run, with no atom moved and the spins started along c. All the others leave it out. In our tests on six compounds, our DFT code and VASP differed by 0.01 eV per atom on average in the coupling's effect on the formation energy.", "The hull is built from a list of measured and predicted phases of these elements, in the same method. Most of those were relaxed by a learned potential and then loosely by DFT, which in a few left the potential's cell as it was.", "In our tests the cohesive energies of 22 transition metals missed by 0.4 eV per atom on average, and a compound carries its elements' errors in proportion.", "The states at the Fermi level are averaged over about 0.1 eV.", "The formation energy is relative to ω-Ti (lower in r²SCAN than its usual form) and fcc Au.", "Our list of phases has no other structure of this formula, so none was compared.", "r²SCAN can give a metal moments that are too large, or that the real one lacks, and can choose the wrong order."], "caution": "Some of these results are doubtful; see the notes after them.", "values": {"formation_energy_eV_per_atom": -0.484, "energy_above_hull_meV_per_atom": 0, "cohesive_energy_eV_per_atom": 4.33, "band_gap_eV": 0.0, "states_at_fermi_level_per_eV_per_atom": 0.41, "unenhanced_sommerfeld_coefficient_mJ_per_K2_per_mol_of_atoms": 0.98, "density_g_per_cm3": 14.5, "volume_Å3_per_atom": 16.87, "magnetic_order": "antiferromagnetic", "kind_of_order_is_decided_in_this_method": true, "net_moment_μB_per_formula_unit": 0.0, "formation_energy_with_spin_orbit_eV_per_atom": -0.516, "band_gap_with_spin_orbit_eV": 0.0, "states_at_fermi_level_with_spin_orbit_per_eV_per_atom": 0.44, "dimensions_of_bonding": 3, "is_polar": false, "nearest_neighbours_Å": {"Ti–Au": 2.81}, "neighbours": {"Ti": "10 Au (8 at 2.81 and 2 at 2.88 Å) and 4 Ti at 3.43 Å", "Au": "5 Ti (4 at 2.81 and 1 at 2.88 Å) and 5 Au (1 at 2.82 and 4 at 2.84 Å)"}, "lowest_mixture_of_other_formulas": [{"formula": "Ti2Au3", "space_group": "P4/nmm", "share_of_atoms": 0.556, "formation_energy_eV_per_atom": -0.477, "structure_is_by_analogy": true}, {"formula": "TiAu3", "space_group": "Pmmn", "share_of_atoms": 0.444, "formation_energy_eV_per_atom": -0.357, "structure_is_by_analogy": true}], "energy_above_that_mixture_meV_per_atom": -61}, "measured": ["The measured melting point is 1728 K (quoted by Svanidze et al., arXiv:1410.7308, 2014).", "Measured: volume 16.74 Å³/atom (diffraction)."], "structure": {"cell": {"a": 3.434, "c": 8.585}, "sites": [["Ti", "2a", 0, 0, 0], ["Au", "4e", 0, 0, 0.3356]], "relaxed_in": "r²SCAN", "before_relaxation": {"source": "a calculated one from the Materials Project", "space_group": "I4/mmm", "cell": {"a": 3.437, "c": 8.579}, "sites": [["Ti", "2a", 0, 0, 0], ["Au", "4e", 0, 0, 0.3356]]}}, "notes_on_the_results": {"notes": ["In a separate calculation of its elastic constants at 0 K, a strain lowered the structure's energy, so it came out mechanically unstable. These values are for it undistorted.", "The relaxed crystal is itself among the listed phases, one from the Materials Project, and the Materials Project or the COD lists a sample in its space group."]}, "run_times": {"relaxation_and_ground_state": ["Our DFT code, r²SCAN single point, 6 runs: from 2 s (3 atoms, 864 k-points, light settings) to 25 s (6 atoms, 432 k-points, spin-polarised, light settings) on 4 vCPUs (AMD EPYC), summing to 48 s.", "Our DFT code, r²SCAN single point, 3 runs (spin-polarised): from 6 s (6 atoms, 512 k-points, light settings) to 18 s (6 atoms, 2,000 k-points) on 16 vCPUs (AMD EPYC), summing to 39 s.", "Our DFT code, r²SCAN relaxation (3 atoms, 864 k-points, spin-polarised, 5 steps): 33 s on 4 vCPUs (AMD EPYC).", "Our DFT code, r²SCAN relaxation (3 atoms, 4,000 k-points, spin-polarised, 7 steps): 30 s on 16 vCPUs (AMD EPYC).", "Our DFT code, r²SCAN single point with band energies (6 atoms, 2,000 k-points, bands at 205 k-points, spin-polarised): 25 s on 16 vCPUs (AMD EPYC).", "Our DFT code, r²SCAN single point with density of states (6 atoms, 216 k-points, 1,728-point k-mesh for the density of states, spin-polarised): 14 s on 4 vCPUs (AMD EPYC 9R45).", "Our DFT code, r²SCAN+SOC single point with density of states (6 atoms, 216 k-points, 1,728-point k-mesh for the density of states): 32 s on 16 vCPUs (AMD EPYC).", "Together these used 40 vCPU-minutes."]}}